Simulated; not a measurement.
{"formula": "UIr2", "space_group": "Fd-3m", "property": "orbital make-up of the electronic states", "method": {"name": "r²SCAN, with Löwdin's projections of the states", "program": "our DFT code", "known_error": "In our tests on 61 crystals, our DFT code and VASP agreed within 0.05 eV on a centre and 1 point on a share nine times in ten, but another choice of orbitals often changes a share by 10 to 60% of itself, and typically moves a centre by 0.1 eV, or by 0.3 for an early metal's d and 0.7 for a metal's p."}, "notes": ["Our DFT code projects the states on free atoms' orbitals, made orthogonal by Löwdin's method, and our own script averages over energy, so counts and shares are approximate.", "A shell's centre is the mean energy of the middle 80% of its filled states, over all its element's atoms, and its marks are the means around their 10% and 90% points. Its count includes its share of the bonds, so a formally empty shell has one too.", "Energies are from the Fermi level, and states are counted down to −12 eV, or −17 for U 6d. A shell may have gaps between its marks, so its centre is a mean and needn't be a level. Weight in a distant band can pull a mark far out, and the centre too.", "In reality the 5f states of U are much changed by spin–orbit coupling and by correlation, which are left out, so their figures are only a rough guide.", "Densities of states are of both spins, and are converged to about 5%, except beside narrow peaks and in dips. Those at the Fermi level are averaged over about 0.1 eV, so beside a steep edge they take in its tail.", "The rest of the states lies in shells that aren't named, such as most elements' outer s, or in no orbital, as between the atoms. Most metals' empty p shells aren't projected on, so their neighbours' counts and shares take in part of that weight.", "The d shell of U is wide enough to take in part of the neighbours' states, so its weight in the filled states and at the Fermi level can be too high.", "These states are calculated without spin–orbit coupling, which would split Ir 5d.", "The remaining notes are on the crystal's structure and ground state.", "A partly filled 5f shell has several states in r²SCAN, and a calculation can end in one that is up to 0.1 eV per atom above the lowest, with another gap and another ranking of the magnetic orders. In our tests, r²SCAN's volumes for metals with moments on uranium ran from 4% too small to 7% too large.", "DFT can miss strong correlation in the 5f bands of uranium, so the real states at the Fermi level may be quite different.", "r²SCAN can give a metal moments that are too large, or that the real one lacks, and can choose the wrong order."], "caution": "The crystal's structure or ground state is in some doubt; see the notes after the results.", "structure": {"origin_choice": 2, "cell": {"a": 7.528}, "sites": [["U", "8a", 0.125, 0.125, 0.125], ["Ir", "16d", 0.5, 0.5, 0.5]], "relaxed_in": "r²SCAN", "starting_structure": "a measured one from the Crystallography Open Database"}, "values": {"filled_shells": {"U 6d": {"electrons_per_atom": 2.8, "centre_eV": -3.41, "lower_mark_eV": -6.1, "upper_mark_eV": -0.6}, "U 5f": {"electrons_per_atom": 2.9, "centre_eV": -1.01, "lower_mark_eV": -3.2, "upper_mark_eV": -0.2}, "Ir 5d": {"electrons_per_atom": 7.8, "centre_eV": -3.37, "lower_mark_eV": -5.7, "upper_mark_eV": -1.0}}, "states_at_the_fermi_level_per_eV_per_atom": 1.34, "mean_states_per_eV_per_atom_in_ranges_from_the_fermi_level": {"−1.5 to 0 eV": 1.22, "−0.3 to 0 eV": 1.21, "0 to 0.3 eV": 1.28, "0 to 1.5 eV": 1.63}, "shares_at_the_fermi_level_percent": {"U 5f": 52, "Ir 5d": 25, "U 6d": 14, "the rest": 9}, "states_at_the_fermi_level_per_eV_per_atom_of_its_element": {"U 6d": 0.55, "U 5f": 2.1, "Ir 5d": 0.5}}, "ground_state": {"method": "r²SCAN", "program": "our DFT code", "energy_above_hull_meV_per_atom": 0, "magnetic_order": "ferromagnetic"}, "notes_on_the_results": {"notes": ["Within 1.5 eV of the Fermi level the density of states, per eV and atom and averaged over about 0.1 eV, is highest (2.36) at the upper end of that range. Within 1.5 eV of the Fermi level it is lowest (0.87) at −0.45 eV.", "The remaining notes are on the crystal's structure and ground state.", "The ground state's moments on uranium are the spins alone, without the orbital moments that spin–orbit coupling brings. The real moments on uranium, and their order, may be quite different, and in many such metals they vanish."]}, "run_times": {"this_property": ["Our DFT code, r²SCAN single point with density of states (6 atoms, 8×8×8 k-mesh, 15×15×15 k-mesh for the density of states, spin-polarised): 38 s on 4 vCPUs (AMD EPYC)."]}}